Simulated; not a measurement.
{"formula": "LiBC2O4F2·2H2O", "space_group": "P2_1/c", "property": "refractive index and optical absorption", "method": {"name": "r²SCAN+rVV10 by independent particles, moved to HSE06's gap, without excitons, local fields, phonons or spin–orbit coupling", "program": "dft", "known_error": "In our tests on 54 crystals with direct gaps over 1.2 eV, it missed the refractive index measured below the gap by 3% on average, while Abbe numbers were about a quarter too high, and absorption near the edge was often only half the measured."}, "notes": ["Local fields would lower the index and the absorption most for light polarised perpendicular to its chains.", "Coordinates of k are in the reciprocal axes of the conventional cell.", "The remaining notes are on the crystal's structure and ground state.", "The gap in r²SCAN+rVV10 is typically 20 to 30% too narrow, by our tests."], "caution": "Some of these results are doubtful; see the notes after them.", "values": {"refractive_index_at_long_wavelengths": 1.49, "electronic_permittivity": 2.23, "refractive_index_at_589_nm": 1.51, "refractive_index_at_589_nm_by_polarisation": {"nearly perpendicular to the ab plane": 1.44, "along b": 1.45, "at 9° from a": 1.62}, "birefringence_at_long_wavelengths": 0.167, "birefringence_at_589_nm": 0.177, "abbe_number": 63, "onset_of_direct_absorption_at_1_per_μm_eV": 5.38, "onset_above_band_gap_eV": 0.24, "onset_of_direct_absorption_at_10_per_μm_eV": 6.75, "direct_absorption_at_589_nm_per_μm": 0, "efficiency_of_an_ideal_solar_cell_0.5_μm_thick_by_direct_absorption_percent": 0.0}, "structure": {"cell": {"a": 9.473, "b": 12.531, "c": 5.291, "beta": 106.06}, "sites": [["Li", "4e", 0.2028, 0.2488, 0.472], ["H", "4e", 0.0993, 0.0932, 0.184], ["H", "4e", 0.2649, 0.0725, 0.2174], ["H", "4e", 0.3396, 0.0951, 0.7714], ["H", "4e", 0.4406, 0.1945, 0.8485], ["B", "4e", 0.3326, 0.6181, 0.9694], ["C", "4e", 0.0904, 0.6576, 0.9351], ["C", "4e", 0.1475, 0.5778, 0.1614], ["O", "4e", 0.0335, 0.1923, 0.6344], ["O", "4e", 0.079, 0.5434, 0.3055], ["O", "4e", 0.1969, 0.679, 0.8303], ["O", "4e", 0.1944, 0.1285, 0.2152], ["O", "4e", 0.2828, 0.5522, 0.1671], ["O", "4e", 0.3392, 0.1719, 0.7933], ["F", "4e", 0.3772, 0.5537, 0.7948], ["F", "4e", 0.4424, 0.686, 0.0995]], "relaxed_in": "r²SCAN+rVV10", "starting_structure": "a calculated one from the Materials Project"}, "ground_state": {"method": "r²SCAN+rVV10", "program": "dft", "energy_above_hull_meV_per_atom": 56, "magnetic_order": "none"}, "notes_on_the_results": {"notes": ["Every transition is moved up by 1.38 eV, which makes the least direct gap 5.14 eV, as in HSE06. That is also its band gap.", "The transition across r²SCAN+rVV10's least direct gap, at the zone-boundary point k = (0.5, 0, 0), is forbidden or nearly so: its Kane energy 2|p|²/m is under 0.01 eV. The first transition at that point whose mean Kane energy is 1 eV or more lies 2.12 eV higher.", "Some polarisation reaches 1 per μm at 5.21 eV, but from 5.51 to 5.71 eV none does, and only at 6.19 eV do they all. The first polarisation lies at 42° from c and the last along b, 90° apart. In between, the strongest absorption falls back to 0.13 per μm, at 5.58 eV.", "Up to 12 eV, the mean ε₂, smoothed by 0.1 eV, has peaks of 2.6 at 7.2 eV, 1.0 at 9.9 eV and 2.2 at 10.7 eV.", "A weaker band lies below the main absorption, and the onset at 1 per μm may be either's.", "The onsets share the error of HSE06's gap. In our tests on crystals other than halides to which it gave 4 to 6 eV, HSE06 missed 14 measured band gaps by 0.4 eV on average, nearly always too narrow, and 28 edges of absorption by as much, either way."]}, "run_times": {"this_property": ["HSE06 single point with band energies (64 atoms, 12 k-points, bands at 6 k-points): 29 s on 32 vCPUs (AMD EPYC).", "r²SCAN+rVV10 single point with independent-particle optics (64 atoms, 36 k-points, 18-point k-mesh for the optics, 286 bands, k·p interpolation between the k-points): 46 s on 16 vCPUs (AMD EPYC).", "r²SCAN+rVV10 single point with independent-particle optics (64 atoms, 36 k-points, 1 k-point for the optics, 95 empty bands): 40 s on 16 vCPUs (AMD EPYC).", "Together these used 38 vCPU-minutes."]}}